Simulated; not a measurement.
{"formula": "KPbPuCl6", "space_group": "P4_2nm", "property": "refractive index and optical absorption", "method": {"name": "r²SCAN+rVV10 by independent particles, moved to HSE06's gap, without excitons, local fields, phonons or spin–orbit coupling", "program": "dft", "known_error": "We have no test on magnets, and in our tests on 54 other crystals with direct gaps over 1.2 eV, it missed the refractive index measured below the gap by 3% on average."}, "notes": ["Spin–orbit coupling, which is left out, splits a partly filled f shell, and may change the gap and this spectrum markedly.", "The onsets share the error of HSE06's gap. We have no test on such magnets, and in our tests on four magnetic dioxides of actinides HSE06 missed the measured gap by 0.3 eV on average.", "The remaining notes are on the crystal's structure and ground state.", "A partly filled 5f shell has several states in r²SCAN, and a calculation can end in one that is up to 0.1 eV per atom above the lowest, with another gap and another ranking of the magnetic orders.", "r²SCAN puts the filled 5f levels of plutonium too high and the empty ones too low, so the real gap may be much wider than r²SCAN's, as it was by 1.5 to 2 eV in our tests of three dioxides.", "With spin–orbit coupling a gap in r²SCAN+rVV10 is usually too narrow, so it needn't be nearer the real one than the gap without.", "r²SCAN+rVV10 can choose the wrong magnetic order, or give one to a crystal that really has none."], "caution": "Some of these results are doubtful; see the notes after them.", "structure": {"cell": {"a": 6.677, "c": 13.304}, "sites": [["K", "2a", 0, 0, 0], ["Pb", "2a", 0, 0, 0.3325], ["Pu", "2a", 0, 0, 0.6658], ["Cl", "4c", 0.1826, 0.1826, 0.5059], ["Cl", "4c", 0.1962, 0.1962, 0.8169], ["Cl", "4c", 0.2125, 0.2125, 0.1738]], "relaxed_in": "r²SCAN+rVV10", "starting_structure": "a calculated one from the Alexandria database"}, "values": {"refractive_index_at_long_wavelengths": 1.69, "electronic_permittivity": 2.87, "refractive_index_at_589_nm": 1.72, "refractive_index_at_589_nm_by_polarisation": {"across c": 1.71, "along c": 1.74}, "birefringence_at_long_wavelengths": 0.038, "birefringence_at_589_nm": 0.04, "abbe_number": 41, "onset_of_direct_absorption_at_1_per_μm_eV": 3.81, "onset_above_band_gap_eV": 0.29, "onset_of_direct_absorption_at_10_per_μm_eV": 5.7, "direct_absorption_at_589_nm_per_μm": 0, "efficiency_of_an_ideal_solar_cell_0.5_μm_thick_by_direct_absorption_percent": 0.2}, "ground_state": {"method": "r²SCAN+rVV10", "program": "dft", "energy_above_hull_meV_per_atom": 84, "magnetic_order": "ferromagnetic", "kind_of_order_is_decided_in_this_method": false}, "notes_on_the_results": {"notes": ["Every transition is moved up by 2.41 eV, which makes the least direct gap 3.54 eV, as in HSE06. That is also its band gap, to within 0.02 eV.", "The transition across r²SCAN+rVV10's least direct gap, at A, is forbidden or nearly so: its Kane energy 2|p|²/m is under 0.01 eV. No transition at that point up to 3.0 eV higher has a mean Kane energy of 1 eV.", "Some polarisation reaches 1 per μm at 3.79 eV, but from 3.87 to 4.50 eV none does, and only at 4.57 eV do they all. By axis, it is first reached at 3.79 eV across c and 4.50 eV along c. In between, the strongest absorption falls back to 0.00 per μm, at 4.06 eV.", "Up to 11 eV, the mean ε₂, smoothed by 0.1 eV, has peaks of 0.69 at 5.8 eV, 1.3 at 6.5 eV, 3.4 at 7.7 eV and 4.5 at 9.1 eV.", "The shift exceeds the gap that it corrects, so the strength of the absorption near the edge is uncertain. Where that absorption is strong, the index is uncertain too, even at long wavelengths. In a magnet one shift for all transitions is crude, and those within an ion's own shell, which colour many such crystals, are missing. With Pb and Pu, spin–orbit coupling could lower the edge by anything from almost nothing to about 1.2 eV, and no value from this spectrum is corrected for that. If p, d or f levels of Pb and Pu form a band edge, spin–orbit coupling mixes them, which can brighten a weak or forbidden transition, though not one that parity forbids, and can shrink the spread between polarisations. r²SCAN+rVV10 misplaces the f levels of Pu, so the transitions from or to them are unreliable.", "A weaker band lies below the main absorption, and the onset at 1 per μm may be either's.", "The remaining notes are on the crystal's structure and ground state.", "The ground state's moments on plutonium are the spins alone, without the orbital moments that spin–orbit coupling brings. The real moments on plutonium, and their order, may be quite different, or they may vanish.", "The magnetic order is undecided, since the lowest states are too close to rank with confidence."]}, "run_times": {"this_property": ["HSE06 single point with band energies (18 atoms, 18 k-points, bands at 4 k-points, spin-polarised): 7.0 min on 16 vCPUs (Intel Xeon).", "HSE06 single point with band energies (18 atoms, 18 k-points, bands at 4 k-points, spin-polarised): 4.1 min on 32 vCPUs (Intel Xeon).", "PBEsol+U single point, 2 runs (18 atoms, 8 k-points, spin-polarised): 33 to 37 s each on 4 vCPUs (Intel Xeon).", "PBEsol+U search for the lowest filling of the orbitals (18 atoms, 8 k-points, spin-polarised, light settings): 86 s on 4 vCPUs (Intel Xeon).", "r²SCAN+rVV10 single point with independent-particle optics, 2 runs (18 atoms, 64 k-points, spin-polarised): 52 s (1 k-point for the optics, 54 empty bands) and 9.8 min (126 empty bands, k·p interpolation between the k-points) on 16 vCPUs.", "Together these used 7.1 vCPU-hours."]}}